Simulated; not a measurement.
{"formula": "Sr2NiIr3Si4", "space_group": "P-4m2", "property": "electric field gradients and quadrupole couplings", "method": {"name": "r²SCAN", "program": "our DFT code", "known_error": "These runs use our DFT code's usual PAW data, as the ground state did."}, "notes": ["The gradients are for atoms at rest. Vzz is the tensor's principal value of largest size. A coupling is the size of eQVzz/h, for the isotope's tabulated quadrupole moment Q (Stone, IAEA, INDC(NDS)-0833, 2021). A site's number counts its element's sites in the structure's order.", "Spin–orbit coupling is left out, which can move the gradients at and beside Ir. In our tests it moved some heavy elements' by next to nothing, and Bi's in Bi₂Se₃ by over half.", "The gradients are those of the magnetic state, whose order, uneven filling of the orbitals or slight distortion can give a site a gradient or an asymmetry that the structure's symmetry forbids. Where it makes a site's atoms differ, the largest is given. An NQR line leaves out the hyperfine field of that order, which would split it."], "caution": "Some of these results are doubtful; see the notes after them.", "structure": {"cell": {"a": 4.163, "c": 10.031}, "sites": [["Sr", "2g", 0, 0.5, 0.2494], ["Ni", "1a", 0, 0, 0], ["Ir", "1b", 0.5, 0.5, 0], ["Ir", "2g", 0, 0.5, 0.6255], ["Si", "1c", 0.5, 0.5, 0.5], ["Si", "1d", 0, 0, 0.5], ["Si", "2g", 0, 0.5, 0.8801]], "relaxed_in": "r²SCAN", "starting_structure": "a calculated one from the Alexandria database"}, "values": {"sites": {"Sr": {"Vzz_1e21_V_per_m2": 3.04, "asymmetry": 0.37, "isotope": "87Sr", "quadrupole_coupling_size_MHz": 22.4, "highest_NQR_line_MHz": 3.7}, "Ni": {"Vzz_1e21_V_per_m2": -1.25, "asymmetry": 0.0, "isotope": "61Ni", "quadrupole_coupling_size_MHz": 4.9, "highest_NQR_line_MHz": 2.45}, "Ir1": {"Vzz_1e21_V_per_m2": 6.27, "asymmetry": 0.0, "Vzz_axis": "along c", "isotope": "191Ir", "quadrupole_coupling_size_MHz": 124, "highest_NQR_line_MHz": 61.8}, "Ir2": {"Vzz_1e21_V_per_m2": -10.2, "asymmetry": 0.12, "Vzz_axis": "along c (towards a neighbouring Si)", "isotope": "191Ir", "quadrupole_coupling_size_MHz": 201, "highest_NQR_line_MHz": 101}, "Si1": {"Vzz_1e21_V_per_m2": -2.82, "asymmetry": 0.0}, "Si2": {"Vzz_1e21_V_per_m2": -2.71, "asymmetry": 0.0}, "Si3": {"Vzz_1e21_V_per_m2": 1.5, "asymmetry": 0.02}}}, "ground_state": {"method": "r²SCAN", "program": "our DFT code", "energy_above_hull_meV_per_atom": 99, "magnetic_order": "ferromagnetic", "kind_of_order_is_decided_in_this_method": false}, "notes_on_the_results": {"notes": ["By Löwdin's projections in our DFT code, Ir1's d orbitals hold 8.12 electrons, and dxy + dx²−y² − (dxz + dyz)/2 − dz² is −0.23, with z along the axis of Vzz; Ir2's d orbitals hold 8.16 electrons, and dxy + dx²−y² − (dxz + dyz)/2 − dz² is +0.02, with z along the axis of Vzz. These counts move charge from anions to cations, so they compare only between sites with like neighbours, and to about 0.03 electron. A positive imbalance makes Vzz more positive, but uneven p orbitals, which aren't counted, often outweigh it.", "The gradient at Ir1 and Ir2 is less sure than the known error says.", "The gradient at Ni is less sure than the known error says. In our repeats of gradients over 0.3 × 10²¹ V/m² that passed our other checks, our DFT code's and VASP's sizes differed by over a quarter at 17 of 48 sites of Ni, against 4% of the sites of most other elements.", "At Sr, Ni, Si1, Si2 and Si3, a coarser mesh of k-points may change the gradient by up to a quarter, or by 0.04 × 10²¹ V/m² where it is small.", "The remaining notes are on the crystal's structure and ground state.", "The magnetic order is undecided, since the lowest states are too close to rank with confidence. DFT often gives a metal weak moments that the real one lacks, so this one's may not be real."]}, "run_times": {"this_property": ["Our DFT code, r²SCAN single point with electric field gradients (10 atoms, 2,250 k-points, spin-polarised): 3.3 min on 16 vCPUs (Intel Xeon).", "Our DFT code, r²SCAN single point with electric field gradients on a coarser k-mesh as a check (10 atoms, 1,152 k-points, spin-polarised): 5.5 min on 4 vCPUs (Intel Xeon).", "Our DFT code, r²SCAN single point (10 atoms, 576 k-points, spin-polarised): 35 s on 16 vCPUs (AMD EPYC).", "Together these used 85 vCPU-minutes."]}}